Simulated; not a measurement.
{"formula": "AgPdO3", "space_group": "Cmmm", "property": "band gap", "method": {"name": "HSE06, without phonons or spin–orbit coupling", "program": "dft", "known_error": "In our tests HSE06 left no gap in two magnets that are measured to have one of about 1 eV or more."}, "notes": ["The calculation keeps the crystal's symmetry, so it could miss a gap that needs orbitals or charges to order, or atoms to pair.", "The remaining notes are on the crystal's structure and ground state.", "Without a U, r²SCAN can turn an insulating oxide or halide with moments into a metal.", "r²SCAN can give a metal moments that are too large, or that the real one lacks, and can choose the wrong order."], "caution": "Some of these results are doubtful; see the notes after them.", "values": {"band_gap_eV": 0.0, "sizes_of_the_largest_moments_within_atomic_spheres_μB": {"Ag": 0.39, "O": 0.24}}, "structure": {"cell": {"a": 7.269, "b": 10.447, "c": 3.099}, "sites": [["Ag", "2a", 0, 0, 0], ["Ag", "2b", 0.5, 0, 0], ["Pd", "4f", 0.25, 0.25, 0.5], ["O", "4j", 0, 0.165, 0.5], ["O", "8p", 0.2051, 0.3682, 0]], "relaxed_in": "r²SCAN", "starting_structure": "a guess, made by putting other elements into another crystal's structure, and relaxing or resizing it with learned potentials"}, "ground_state": {"method": "r²SCAN", "program": "dft", "energy_above_hull_meV_per_atom": 12, "band_gap_eV": 0.0, "magnetic_order": "ferromagnetic", "kind_of_order_is_decided_in_this_method": false}, "notes_on_the_results": {"notes": ["Neither spin has a gap at the Fermi level in HSE06.", "HSE06's run for the gap ends with other moments than the ground state's: the net moment per formula unit goes from 0.32 to 0.80 μB.", "The remaining notes are on the crystal's structure and ground state.", "The magnetic order is undecided, since the lowest states are too close to rank with confidence."]}, "run_times": {"this_property": ["HSE06 single point with band energies (10 atoms, 150 k-points, bands at 11 k-points, spin-polarised): 65 s on 16 vCPUs (AMD EPYC).", "PBEsol+U single point (10 atoms, 45 k-points, spin-polarised): 6 s on 4 vCPUs (AMD EPYC).", "HSE06 single point (10 atoms, 150 k-points, spin-polarised): 55 s on 16 vCPUs (AMD EPYC).", "Together these used 32 vCPU-minutes."]}}